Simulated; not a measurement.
{"formula": "Hf3MnIr2", "space_group": "Cmmm", "property": "Bader charges", "method": {"name": "r²SCAN, with Bader's analysis of the density", "program": "our DFT code", "known_error": "In our tests on over 100 crystals, our DFT code's and VASP's mean charges of an element differed by 0.01 e in the median, and by about 0.3 e at most, in perchlorates, where our DFT code's match a calculation with all the electrons."}, "notes": ["Sites are numbered by element in the order of the structure's list, and are given only where an element's atoms differ by 0.05 e or more.", "A Bader charge is not an oxidation state: in a salt it's usually smaller, and in an alloy it also counts how the atoms share the space.", "Our own script averages the atoms' charges, and gives any maximum of the density on a bond between two like atoms of a non-metal or metalloid to those atoms.", "Electrons between the atoms, as in an electride, count as an atom's unless the density has a maximum there.", "The values leave out spin–orbit coupling."], "values": {"mean_charges_e": {"Hf": 1.59, "Mn": -0.77, "Ir": -2.0}, "charges_of_unlike_sites_e": {"Hf1": 1.51, "Hf2": 1.62}, "mean_basin_volumes_Å3": {"Hf": 12.8, "Mn": 16.0, "Ir": 23.0}}, "structure": {"cell": {"a": 4.486, "b": 13.406, "c": 3.346}, "sites": [["Hf", "2a", 0, 0, 0], ["Hf", "4i", 0, 0.3376, 0], ["Mn", "2c", 0.5, 0, 0.5], ["Ir", "4j", 0, 0.167, 0.5]], "relaxed_in": "r²SCAN", "starting_structure": "a calculated one, made by putting other elements into a structure from the Materials Project or the Crystallography Open Database and relaxing it with the learned potential PET-OMat"}, "ground_state": {"method": "r²SCAN", "program": "our DFT code", "energy_above_hull_meV_per_atom": 51, "magnetic_order": "none"}, "run_times": {"this_property": ["Our DFT code, r²SCAN single point with Bader charges (6 atoms, 864 k-points): 23 s on 4 vCPUs (AMD EPYC)."]}}